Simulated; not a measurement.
{"formula": "CaAl12O19", "space_group": "P6_3mc", "property": "spin–orbit splittings at the band edges", "method": {"name": "r²SCAN with spin–orbit coupling", "program": "dft", "known_error": "In our tests on 11 semiconductors with no atom heavier than tellurium, r²SCAN's split-off energies were typically 5% under the measured ones (in Carrier and Wei, arXiv:cond-mat/0403409), while its gaps are usually too narrow, and its spin splittings have had only one test against measurement (Sakano et al., arXiv:1205.3005)."}, "notes": ["The bands, and so the gap, were made self-consistent with spin–orbit coupling, with no atom moved.", "The remaining notes are on the crystal's structure and ground state.", "The gap in r²SCAN is typically 20 to 30% too narrow, by our tests."], "values": {"r²SCAN_gap_without_the_coupling_eV": 5.42, "r²SCAN_gap_with_the_coupling_eV": 5.42, "valence_top_at": "Γ", "conduction_bottom_at": "Γ", "valence_spin_splitting_meV": 0, "conduction_spin_splitting_meV": 0, "conduction_spin_splitting_coefficient_α_eV_Å": "under 0.05"}, "structure": {"cell": {"a": 5.557, "c": 21.905}, "sites": [["Ca", "2b", "1/3", "2/3", 0.0007], ["Al", "2a", 0, 0, 0.0143], ["Al", "2a", 0, 0, 0.2553], ["Al", "2b", "1/3", "2/3", 0.2832], ["Al", "2b", "1/3", "2/3", 0.4466], ["Al", "2b", "1/3", "2/3", 0.5644], ["Al", "2b", "1/3", "2/3", 0.7271], ["Al", "6c", 0.1677, 0.8323, 0.8645], ["Al", "6c", 0.1693, 0.8307, 0.1463], ["O", "2a", 0, 0, 0.1048], ["O", "2a", 0, 0, 0.4027], ["O", "2b", "1/3", "2/3", 0.2005], ["O", "2b", "1/3", "2/3", 0.8097], ["O", "6c", 0.1547, 0.8453, 0.7026], ["O", "6c", 0.1556, 0.8444, 0.3067], ["O", "6c", 0.1811, 0.8189, 0.5059], ["O", "6c", 0.4965, 0.5035, 0.9047], ["O", "6c", 0.497, 0.503, 0.1064]], "relaxed_in": "r²SCAN", "starting_structure": "a calculated one from the Alexandria database"}, "ground_state": {"method": "r²SCAN", "program": "dft", "energy_above_hull_meV_per_atom": 2, "magnetic_order": "none"}, "notes_on_the_results": {"notes": ["Without the coupling, neither edge is a threefold level that lies clear of the other bands, so no split-off energy is given.", "Spins at the valence edge: the band's two branches lie within 1 meV of each other. At Γ the level is fourfold, or nearly, so no one linear coefficient describes it.", "Spins at the conduction edge: the band's two branches lie within 1 meV of each other. Near Γ they have no splitting that is linear in k, or one with a coefficient under 0.05 eV Å."]}, "run_times": {"this_property": ["r²SCAN+SOC single point with band energies (64 atoms, 32 k-points, with a search for the band edges over many further k-points): 3.0 min on 16 vCPUs (AMD EPYC)."]}}